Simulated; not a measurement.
{"formula": "RbScCr2O8", "space_group": "C2/m", "property": "Seebeck coefficient against doping and temperature", "of": {"carriers": "electrons"}, "method": {"name": "Boltzmann equation at a constant relaxation time, on r²SCAN's bands with spin–orbit coupling", "program": "The DFT code and BoltzTraP2 26.3.1", "known_error": "In our only tests with gaps over 1 eV in r²SCAN, on three oxides and TiCoSb, whose gaps reach 2.2 eV, it fell short of all 14 measured coefficients, typically by a third. Our checks add no k-points between the lines that a note describes, so a value can occasionally be off by several times what they show, above all where many bands cross near an edge, as in a supercell."}, "notes": ["Each mass is that of one parabolic band with as many electrons and the same conductivity or Seebeck coefficient.", "The values without an axis are for grains of all orientations side by side. In so low a symmetry the axes are the conductivity's principal ones, which are found anew at each doping and temperature.", "While one sign of carrier conducts, the coefficient depends on how the relaxation time changes with energy, and not on its length. The second set of values has scattering in proportion to the density of states, which in doped crystals missed measurements by more, nearly always falling short, and sometimes had the wrong sign.", "Doping only moves the Fermi level in the static crystal's bands, which is crude at 10²¹ per cm³. Phonon drag and polarons are left out, and whether the crystal can be so doped or so heated isn't calculated.", "The remaining notes are on the crystal's structure and ground state.", "In a chromate or an alkali metal's vanadate, the gap in r²SCAN can be too wide, as four were by 15 to 23% in our tests."], "caution": "Some of these results are doubtful; see the notes after them.", "structure": {"cell": {"a": 9.052, "b": 5.607, "c": 8.099, "beta": 94.37}, "sites": [["Rb", "2a", 0, 0, 0], ["Sc", "2c", 0, 0, 0.5], ["Cr", "4i", 0.3697, 0, 0.7087], ["O", "4i", 0.225, 0, 0.5742], ["O", "4i", 0.3201, 0, 0.8938], ["O", "8j", 0.0299, 0.2576, 0.3187]], "relaxed_in": "r²SCAN", "starting_structure": "a calculated one from the Materials Cloud three-dimensional crystals database, as copied in the data set Massive Atomic Diversity"}, "values": {"net_doping_per_cm3": [1e+18, 1e+19, 1e+20, 1e+21], "seebeck_coefficient_microvolt_per_K": {"300 K": [-582, -385, -198, -78], "600 K": [-697, -500, -306, -143], "900 K": [-764, -566, -369, -186]}, "seebeck_coefficient_with_scattering_by_density_of_states_microvolt_per_K": {"300 K": [-522, -326, -143, 11], "600 K": [-618, -420, -225, -50], "900 K": [-681, -483, -286, -101]}, "seebeck_coefficient_by_axis_microvolt_per_K": {"best conducting": {"300 K": [-584, -387, -198, -56], "600 K": [-681, -483, -288, -170], "900 K": [-785, -587, -390, -204]}, "second": {"300 K": [-589, -392, -206, -103], "600 K": [-722, -524, -331, -117], "900 K": [-745, -546, -350, -166]}, "third": {"300 K": [-534, -336, -146, -81], "600 K": [-652, -454, -263, -122], "900 K": [-732, -534, -339, -166]}}, "conductivity_over_relaxation_time_1e18_per_ohm_m_s": {"300 K": [0.016, 0.16, 1.5, 11], "600 K": [0.011, 0.11, 1.1, 8.4], "900 K": [0.0078, 0.078, 0.77, 6.5]}, "conductivity_over_relaxation_time_by_axis_1e18_per_ohm_m_s": {"best conducting": {"300 K": [0.026, 0.26, 2.5, 17], "600 K": [0.018, 0.18, 1.7, 12], "900 K": [0.011, 0.11, 1.1, 10]}, "second": {"300 K": [0.018, 0.18, 1.7, 14], "600 K": [0.014, 0.14, 1.4, 12], "900 K": [0.011, 0.11, 1.1, 8.7]}, "third": {"300 K": [0.0033, 0.033, 0.27, 1.0], "600 K": [0.0016, 0.016, 0.14, 0.86], "900 K": [0.00091, 0.0091, 0.088, 0.66]}}, "fermi_level_above_the_conduction_band_bottom_eV": {"300 K": [-0.11, -0.05, 0.02, 0.14], "600 K": [-0.29, -0.17, -0.05, 0.1], "900 K": [-0.51, -0.33, -0.15, 0.05]}, "conductivity_mass_in_electron_masses": {"300 K": [1.8, 1.8, 1.9, 2.7], "600 K": [2.5, 2.5, 2.6, 3.4], "900 K": [3.6, 3.6, 3.7, 4.3]}, "seebeck_mass_in_electron_masses": {"300 K": [2.0, 2.0, 2.0, 2.7], "600 K": [2.4, 2.4, 2.5, 2.8], "900 K": [2.7, 2.7, 2.7, 2.8]}, "highest_power_factor_over_relaxation_time_1e10_W_per_m_K2_s": {"300 K": 6.5, "600 K": 17, "900 K": 22}, "doping_at_that_power_factor_per_cm3": {"300 K": 2e+20, "600 K": 9e+20, "900 K": 1e+21}, "seebeck_coefficient_at_that_power_factor_microvolt_per_K": {"300 K": -144, "600 K": -147, "900 K": -186}, "gap_of_these_bands_eV": 2.71}, "ground_state": {"method": "r²SCAN", "program": "dft", "energy_above_hull_meV_per_atom": 0, "magnetic_order": "none"}, "notes_on_the_results": {"notes": ["The bands have a gap of 2.71 eV, against a gap of 2.72 eV without spin–orbit coupling.", "Within 0.3 eV of their bottom, the conduction bands have minima at Γ (one valley), at the zone-boundary point k = (0.5, 0.5, 0) (2 valleys, 0.15 eV higher) and at Γ (one valley, 0.20 eV higher). Here k is in the reciprocal axes of the conventional cell. Valleys with a barrier of under 15 meV between them count as one. Where two bands cross, the interpolation can make the crossing look like a valley.", "The sums count the calculated bands' states within 1.2 eV of the band edges, with BoltzTraP2's limit on the Fermi function's argument (fd._FD_XMAX) set to 60. For the second set, our script finds the mean squared velocity at each energy in bins of 0.005 meV, on up to eight randomly shifted k-meshes.", "BoltzTraP2 interpolated the bands from 353 k-points that symmetry leaves distinct, and misses further points near the edges by about 1 meV. The crystal's lattice planes lie up to 8.1 Å apart, so each k-point near a band edge was put on a line of 12 across the zone, at right angles to those planes. As a check, the sums were repeated with lines of half as many, and with a Fourier series that is smoother from one line to the next, each time with other random shifts. That changes the given tables of Seebeck coefficients and conductivities by 1% or less, with a coefficient's size taken as at least 86 μV/K and at most 500.", "The highest power factor is sought among the dopings of 10¹⁷ to 10²¹ per cm³ that give the coefficient the carriers' own sign, and leave the Fermi level within 0.5 eV of the gap. At 900 K it is still rising at one of those limits."]}, "run_times": {"this_property": ["r²SCAN+SOC single point with band energies, 2 runs (12 atoms, 48 k-points): 13 s (bands at 69 k-points) and 17 s (bands at 59 k-points) on 16 vCPUs (AMD EPYC).", "r²SCAN+SOC single point with band energies, 2 runs (12 atoms, 48 k-points): 2.9 min (bands at 129 k-points) and 4.6 min (bands at 130 k-points) on 4 vCPUs (Intel Xeon).", "BoltzTraP2, band interpolation and Boltzmann transport, 3 runs (12 atoms, 11 bands): from 19 s (353 irreducible k-points) to 27 s (181 irreducible k-points) on 4 vCPUs (AMD EPYC), summing to 72 s.", "BoltzTraP2, band interpolation and search for valleys (12 atoms, 11 bands, 100 irreducible k-points): 2 s on 4 vCPUs (AMD EPYC).", "Together these used 43 vCPU-minutes."]}}